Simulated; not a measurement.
{"formula": "AgVP2S6", "space_group": "P2/c", "property": "one free layer's structure and bands, and the energy to peel it off the crystal", "method": {"name": "r²SCAN+rVV10, with HSE06 for the gap that is marked so", "program": "dft", "known_error": "Layers with moments or a Hubbard U are all but untested against measurement, and in our tests of r²SCAN+rVV10 on others its exfoliation energies lay within the wide scatter of measurements for three crystals and 35% under the one measurement for a fourth, the gaps of 11 monolayers were on average a fifth narrower than tunnelling spectra give on a substrate (which itself narrows them), and the ionisation energies of three dichalcogenides were within 0.15 eV of the usual values on a substrate, so that with the narrow gaps their affinities came out 0.4 to 0.6 eV too large, while wide-gap BN's ionisation energy was 1.5 eV too small. Those tests were all without HSE06."}, "notes": ["The layer's values leave out spin–orbit coupling.", "The free layer keeps the order of spins that it has within the crystal, and no other was tried.", "The shortest contact between the crystal's layers is S–S.", "The layer was relaxed with about 14 Å of vacuum between its images, keeping its symmetry, and wasn't tested for distortions or unstable vibrations. Its cell is converged to about 0.3% by its stress, with any steps made between relaxations in fixed cells.", "The space group and the ground state are the bulk crystal's, as are the sizes of the errors in the later notes, though their warnings about the method hold for the layer too.", "The remaining notes are on the crystal's structure and ground state.", "Without a U, the gap in r²SCAN+rVV10 of a compound with moments on an open d shell can be several times too narrow.", "r²SCAN+rVV10 can choose the wrong magnetic order, or give one to a crystal that really has none."], "caution": "Some of these results are doubtful; see the notes after them.", "values": {"exfoliation_energy_meV_per_Å2": 16.4, "exfoliation_energy_meV_per_atom": 52, "layer_band_gap_eV": 0.64, "layer_gap_is_direct": true, "layer_valence_top_at": "Γ", "layer_conduction_bottom_at": "Γ", "layer_band_gap_hse06_eV": 1.79, "layer_ionisation_energy_eV": 6.19, "layer_electron_affinity_eV": 5.55, "layer_magnetic_order": "antiferromagnetic", "layer_thickness_between_outermost_nuclei_Å": 3.71, "layer_strain_when_freed_percent": {"least": -0.5, "greatest": 0.3}, "layer_spacing_in_the_crystal_Å": 6.48, "shortest_contact_between_layers_Å": 3.62}, "structure": {"free_layer": {"layer_group_in_its_standard_setting": "p2/b11", "cell": {"a": 5.947, "b": 10.595, "gamma": 90.0}, "columns": ["element", "x", "y", "height_Å", "moment_within_its_sphere_μB"], "atoms": [["Ag", 0.25, 0.9358, 0.0, 0.01], ["Ag", 0.75, 0.0642, 0.0, -0.01], ["V", 0.25, 0.5846, 0.0, -1.64], ["V", 0.75, 0.4154, 0.0, 1.64], ["P", 0.2447, 0.252, -1.106, 0.01], ["P", 0.7447, 0.748, -1.106, -0.01], ["P", 0.2553, 0.252, 1.106, 0.01], ["P", 0.7553, 0.748, 1.106, -0.01], ["S", 0.3937, 0.1021, -1.853, 0.0], ["S", 0.8937, 0.8979, -1.853, 0.0], ["S", 0.4111, 0.7316, -1.573, 0.03], ["S", 0.9111, 0.2685, -1.573, -0.03], ["S", 0.4157, 0.4208, -1.469, 0.01], ["S", 0.9156, 0.5792, -1.469, -0.01], ["S", 0.0843, 0.4208, 1.469, 0.01], ["S", 0.5843, 0.5792, 1.469, -0.01], ["S", 0.0889, 0.7316, 1.573, 0.03], ["S", 0.5889, 0.2685, 1.573, -0.03], ["S", 0.1063, 0.1021, 1.853, 0.0], ["S", 0.6063, 0.8979, 1.853, 0.0]], "relaxed_in": "r²SCAN+rVV10"}, "bulk_crystal": {"cell": {"a": 6.767, "b": 10.647, "c": 5.929, "beta": 106.62}, "sites": [["Ag", "2e", 0, 0.0641, 0.25], ["V", "2e", 0, 0.4183, 0.25], ["P", "4g", 0.1705, 0.2529, 0.8003], ["S", "4g", 0.2284, 0.421, 0.991], ["S", "4g", 0.2402, 0.2694, 0.4882], ["S", "4g", 0.2826, 0.1023, 0.9851]], "relaxed_in": "r²SCAN+rVV10", "starting_structure": "a measured one from the Crystallography Open Database"}}, "ground_state": {"method": "r²SCAN+rVV10", "program": "dft", "energy_above_hull_meV_per_atom": 0, "magnetic_order": "antiferromagnetic"}, "notes_on_the_results": {"notes": ["Where the edges lie is less sure than the gap, since other valleys may come close.", "In HSE06, by the DFT code, at the same positions and without spin–orbit coupling, the layer's gap is 1.79 eV. The crystal's gap in HSE06 is 1.53 eV.", "The remaining notes are on the crystal's structure and ground state.", "Against the structure on which the magnetic orders were first compared, the lowest one's relaxation strains the crystal by up to 1.5% and shifts atoms by up to 0.13 Å."]}, "run_times": {"this_property": ["r²SCAN+rVV10 single point, 11 runs (20 atoms, spin-polarised): from 52 s (18 k-points, cell with vacuum) to 3.4 min (108 k-points) on 16 vCPUs, summing to 21 min.", "r²SCAN+rVV10 relaxation in a fixed cell, 4 runs (20 atoms, 18 k-points, spin-polarised, cell with vacuum): from 2.2 min (4 steps) to 5.1 min (6 steps) on 16 vCPUs, summing to 17 min.", "r²SCAN+rVV10 single point with band energies, 2 runs (20 atoms, 18 k-points, spin-polarised, cell with vacuum): 74 s (bands at 30 k-points) and 3.8 min (bands at 52 k-points) on 16 vCPUs.", "HSE06 single point with band energies (20 atoms, 6 k-points, bands at 5 k-points, spin-polarised, cell with vacuum): 12 min on 32 vCPUs (AMD EPYC).", "HSE06 single point with band energies (20 atoms, 18 k-points, bands at 5 k-points, spin-polarised): 4.5 min on 16 vCPUs (AMD EPYC).", "Together these used 19 vCPU-hours."]}}